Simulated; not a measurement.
{"material": "amorphous SiO₂/largely crystalline HfO₂ with an oxide layer of 75% Na and 25% Ta", "family": "dipole layers between amorphous silica and largely crystalline hafnia", "design": {"dopant": "Na", "codopant": "Ta", "share": 25}, "added_cations_1e14_per_cm2": {"Na": 5.44, "Ta": 1.81}, "method": "Learned potentials made this structure. NEP89 quenched the two films, and PET-MAD relaxed them, and then, with every mass set to 25 u, melted the middle of the stack at 5000 K, held it at 3200 K for 4.5 ps, cooled it to 1400 K in 9 ps and then to 100 K, and relaxed it. r²SCAN at 500 eV (PAW, Γ point, dipole correction) then relaxed it for up to 12 steps, towards 0.12 eV/Å. Atoms tagged 0 stayed where the potentials put them, and those tagged 2 moved as one body. The undoped stacks' and crystalline oxides' values were calculated beforehand in the DFT code, with the same PAW files. A threshold shift is the vacuum step of a blank, which is the same stack with a layer of HfO₂, less this stack's.", "check_against_measurements": "This method missed its check: for six elements, differences between mean shifts were 0.32 V off, where 0.25 was allowed and predicting no change gives 0.44. That supports a large change's direction, and not its size. The other quantities are unchecked. No measured shift was compared for Na.", "limits": "There is no silicon channel, gate metal or fixed charge, and the layer was put at the interface by hand. The potentials have no explicit long-range electrostatics. PET-MAD's energies favour large dipoles more than r²SCAN's do, so it probably exaggerates differences between layers. The slab's free faces can set its gap. The melt's height is fixed by an assumed volume for each oxide, which the added thickness mostly repeats.", "note": "This is one small glass. Its step scatters from glass to glass by 0.6 to 1.2 V, depending on the layer, so only the mean of many is a prediction. A state's shares are as the DFT code divides it among the atoms, and another division would give other shares.", "zero_of_the_shifts": "The blank only adds HfO₂ to HfO₂, which should shift nothing, yet its vacuum step lies 0.26 ± 0.05 V from that of the stack with no layer, for an unknown cause. So the zero of these shifts is unsure by about that much, and those from the blank were mostly more negative than the measured ones.", "threshold_shift_of_all_cells_V": {"mean": -1.334, "standard_error": 0.088, "cells": 127, "mean_from_the_stack_with_no_layer": -1.066}, "r2SCAN": {"vacuum_step_hafnia_less_silica_eV": 0.838, "slab_gap_eV": 3.349, "highest_filled_state_shares": {"O": 0.95, "Si": 0.0, "Hf": 0.05, "Ta": 0.0, "Na": 0.0}, "lowest_empty_state_shares": {"O": 0.68, "Si": 0.28, "Hf": 0.0, "Ta": 0.0, "Na": 0.04}, "threshold_shift_V": -1.385, "largest_force_left_eV_per_angstrom": 0.071, "dopants": {"Na": {"effective_coordination_number": 3.87, "oxygen_bond_angstrom": 2.338, "share_of_its_oxygens_on_Si": 0.7, "share_of_its_oxygens_on_Hf": 0.4}, "Ta": {"effective_coordination_number": 4.59, "oxygen_bond_angstrom": 1.912, "share_of_its_oxygens_on_Si": 0.2, "share_of_its_oxygens_on_Hf": 0.6}}, "Si_O_Si_bridges": 43, "oxygens_on_one_Si": 10, "O_O_bonds": 0}, "structure_from_the_learned_potentials": {"cell_angstrom": [10.5, 10.5, 29.0], "elements": "O O Si Si O O O O O Si O O O Si Si Si O O Si O Si O O Si O Si O Si O O O O O O O Si Si O Si O Si Si Si O O O Si Si O Si O O O O Si O O Si O O O O O O Si O O O O O Si O Hf O O O O Hf Hf Hf O O O O O Hf O Hf O Hf O O O O Hf Hf O O Hf O O O Hf Hf Hf O O O O Hf O O Hf O O Hf Hf O O O O O O O O Hf O Hf O O O O Hf O O O Hf Hf O Hf O O Hf O O O O Ta Na O Ta O Na Na Na Na O O Na O", "tags": "0101110001010011111010110011101101100000001000010100000110111011010100112212122211112121211122221212111212221122211211221221111211121221222112121111111111111111", "positions_angstrom": [[4.548, 9.423, 6.515], [9.822, 3.503, 9.558], [1.286, 8.733, 9.124], [0.362, 2.318, 10.059], [3.179, 1.674, 13.946], [4.163, 10.175, 9.927], [8.358, 1.677, 8.685], [8.595, 7.397, 7.979], [8.01, 4.345, 7.791], [3.788, 6.192, 10.456], [7.079, 8.586, 6.026], [10.054, 1.122, 10.783], [4.397, 6.359, 8.902], [4.321, 5.8, 7.406], [4.121, 9.156, 11.227], [2.39, 1.598, 15.413], [9.243, 9.065, 10.253], [7.488, 5.002, 12.02], [8.942, 5.771, 11.854], [0.946, 1.65, 8.667], [9.384, 7.63, 9.448], [2.76, 8.645, 8.437], [6.002, 1.458, 9.937], [3.986, 0.931, 12.787], [8.089, 6.135, 5.799], [7.242, 4.876, 6.446], [5.613, 8.86, 11.839], [4.347, 1.301, 9.889], [3.327, 9.982, 12.389], [6.336, 0.711, 5.543], [3.462, 7.716, 10.926], [2.421, 5.354, 10.467], [6.229, 2.314, 7.583], [5.446, 5.818, 13.88], [9.694, 3.148, 18.326], [0.662, 1.818, 7.057], [0.393, 9.435, 6.45], [3.767, 2.085, 8.517], [6.037, 2.273, 5.985], [2.039, 2.406, 6.481], [8.977, 3.139, 8.254], [6.831, 1.205, 8.583], [10.287, 10.047, 11.123], [0.237, 0.528, 6.151], [6.647, 10.227, 7.962], [4.456, 2.57, 5.844], [3.451, 2.866, 7.1], [5.985, 9.346, 13.378], [1.895, 8.942, 6.008], [1.444, 4.625, 11.627], [9.952, 2.892, 6.972], [6.951, 3.549, 5.474], [3.434, 4.455, 7.382], [9.718, 8.455, 5.856], [8.378, 7.651, 6.391], [3.924, 1.794, 11.376], [1.393, 3.061, 11.037], [3.227, 8.516, 6.863], [9.224, 6.701, 16.58], [10.342, 5.031, 11.584], [9.154, 6.641, 13.171], [3.613, 6.975, 6.535], [5.581, 3.409, 12.927], [5.056, 5.546, 11.259], [6.135, 9.835, 6.465], [8.645, 6.56, 10.417], [0.512, 7.299, 9.301], [5.01, 8.681, 14.502], [0.296, 9.447, 8.063], [5.799, 5.492, 6.84], [5.896, 4.902, 12.584], [1.249, 9.589, 10.485], [1.498, 0.087, 21.997], [5.333, 8.841, 21.518], [1.164, 7.264, 19.77], [0.13, 0.091, 23.47], [8.042, 5.312, 18.412], [9.335, 1.836, 23.097], [1.498, 7.087, 21.996], [9.335, 8.835, 23.099], [3.335, 5.548, 18.82], [8.72, 0.097, 16.185], [3.108, 6.888, 16.086], [0.856, 1.168, 15.063], [5.378, 7.09, 23.476], [5.027, 6.899, 15.486], [8.19, 0.086, 23.525], [5.306, 5.184, 19.196], [2.61, 1.837, 21.713], [7.465, 7.08, 17.734], [4.344, 3.273, 18.507], [6.451, 3.613, 19.896], [0.131, 7.09, 23.47], [8.19, 3.587, 23.524], [4.082, 8.835, 23.101], [6.747, 7.087, 22.002], [1.04, 5.224, 17.462], [0.083, 5.343, 21.512], [8.679, 7.671, 14.759], [7.858, 1.837, 21.713], [10.222, 8.783, 14.955], [9.438, 0.323, 19.171], [2.522, 10.333, 18.104], [1.498, 3.587, 21.996], [5.252, 8.994, 19.413], [8.189, 7.086, 23.526], [5.378, 0.089, 23.474], [7.859, 5.338, 21.712], [2.618, 3.068, 16.053], [5.597, 1.872, 19.286], [7.861, 8.836, 21.714], [5.379, 3.589, 23.476], [4.082, 5.336, 23.102], [9.018, 4.076, 15.806], [1.518, 3.453, 19.862], [4.083, 1.836, 23.102], [7.904, 10.398, 17.972], [6.198, 7.092, 19.7], [0.084, 8.841, 21.513], [5.332, 5.342, 21.518], [3.573, 8.449, 18.483], [0.13, 3.588, 23.468], [2.938, 3.588, 23.524], [10.264, 9.933, 12.697], [1.648, 1.704, 18.009], [0.207, 1.901, 19.412], [6.628, 1.448, 17.629], [6.747, 0.086, 22.002], [6.641, 0.055, 19.881], [5.612, 5.978, 17.344], [4.191, 0.342, 19.126], [2.938, 0.086, 23.524], [2.18, 6.982, 17.939], [0.083, 1.842, 21.511], [2.611, 8.837, 21.709], [1.352, 10.471, 19.874], [9.334, 5.337, 23.098], [6.746, 3.587, 22.002], [5.332, 1.842, 21.518], [2.41, 3.7, 18.054], [8.673, 1.408, 13.824], [2.937, 7.087, 23.523], [10.482, 8.878, 19.421], [2.61, 5.337, 21.711], [5.508, 0.482, 13.327], [7.531, 9.123, 13.744], [1.121, 8.864, 17.718], [9.54, 4.802, 17.325], [6.739, 5.677, 9.607], [2.054, 4.965, 13.028], [9.82, 0.198, 14.509], [6.324, 9.037, 17.721], [3.633, 3.938, 14.112], [1.511, 6.845, 14.269], [7.729, 2.337, 15.689], [7.159, 1.963, 12.31], [8.683, 8.454, 18.647], [6.964, 7.43, 15.794], [5.299, 10.443, 16.053], [3.118, 0.395, 16.25]]}, "structure_after_r2SCAN": {"cell_angstrom": [10.5, 10.5, 29.0], "elements": "O O Si Si O O O O O Si O O O Si Si Si O O Si O Si O O Si O Si O Si O O O O O O O Si Si O Si O Si Si Si O O O Si Si O Si O O O O Si O O Si O O O O O O Si O O O O O Si O Hf O O O O Hf Hf Hf O O O O O Hf O Hf O Hf O O O O Hf Hf O O Hf O O O Hf Hf Hf O O O O Hf O O Hf O O Hf Hf O O O O O O O O Hf O Hf O O O O Hf O O O Hf Hf O Hf O O Hf O O O O Ta Na O Ta O Na Na Na Na O O Na O", "tags": "0101110001010011111010110011101101100000001000010100000110111011010100112212122211112121211122221212111212221122211211221221111211121221222112121111111111111111", "positions_angstrom": [[4.548, 9.423, 6.515], [9.823, 3.506, 9.548], [1.286, 8.733, 9.124], [0.358, 2.323, 10.055], [3.173, 1.792, 13.82], [4.157, 10.186, 9.874], [8.358, 1.677, 8.685], [8.595, 7.397, 7.979], [8.01, 4.345, 7.791], [3.79, 6.205, 10.456], [7.079, 8.586, 6.026], [10.033, 1.125, 10.737], [4.397, 6.359, 8.902], [4.321, 5.8, 7.406], [4.115, 9.188, 11.19], [2.367, 1.728, 15.274], [9.235, 9.071, 10.216], [7.515, 5.062, 12.026], [8.98, 5.793, 11.84], [0.946, 1.65, 8.667], [9.388, 7.63, 9.441], [2.76, 8.645, 8.437], [6.002, 1.458, 9.93], [3.987, 0.999, 12.714], [8.089, 6.135, 5.799], [7.242, 4.876, 6.446], [5.625, 8.92, 11.753], [4.346, 1.305, 9.863], [3.328, 10.043, 12.328], [6.336, 0.711, 5.543], [3.464, 7.735, 10.912], [2.429, 5.358, 10.444], [6.229, 2.314, 7.583], [5.431, 5.877, 13.801], [9.666, 3.221, 17.956], [0.662, 1.818, 7.057], [0.393, 9.435, 6.45], [3.767, 2.085, 8.517], [6.037, 2.273, 5.985], [2.039, 2.406, 6.481], [8.977, 3.139, 8.254], [6.831, 1.205, 8.583], [10.275, 10.055, 11.086], [0.237, 0.528, 6.151], [6.647, 10.227, 7.962], [4.456, 2.57, 5.844], [3.451, 2.866, 7.1], [6.0, 9.445, 13.279], [1.895, 8.942, 6.008], [1.45, 4.619, 11.603], [9.952, 2.892, 6.972], [6.951, 3.549, 5.474], [3.434, 4.455, 7.382], [9.718, 8.455, 5.856], [8.378, 7.651, 6.391], [3.903, 1.851, 11.304], [1.402, 3.056, 11.016], [3.227, 8.516, 6.863], [9.25, 6.861, 16.421], [10.348, 5.008, 11.548], [9.27, 6.745, 13.077], [3.613, 6.975, 6.535], [5.608, 3.444, 12.869], [5.081, 5.567, 11.216], [6.135, 9.835, 6.465], [8.662, 6.548, 10.387], [0.512, 7.299, 9.301], [5.016, 8.8, 14.391], [0.296, 9.447, 8.063], [5.799, 5.492, 6.84], [5.918, 4.941, 12.554], [1.247, 9.604, 10.468], [1.425, 0.238, 21.754], [5.26, 8.992, 21.275], [1.088, 7.406, 19.539], [0.057, 0.242, 23.227], [8.033, 5.409, 18.159], [9.262, 1.988, 22.855], [1.424, 7.238, 21.753], [9.262, 8.987, 22.857], [3.264, 5.695, 18.618], [8.664, 0.279, 16.019], [3.072, 6.979, 15.894], [0.837, 1.316, 14.914], [5.305, 7.241, 23.233], [4.997, 7.015, 15.365], [8.117, 0.238, 23.283], [5.219, 5.32, 19.022], [2.537, 1.988, 21.471], [7.441, 7.194, 17.56], [4.27, 3.426, 18.315], [6.399, 3.758, 19.652], [0.058, 7.241, 23.228], [8.117, 3.739, 23.282], [4.01, 8.987, 22.858], [6.674, 7.238, 21.759], [0.996, 5.369, 17.21], [0.01, 5.494, 21.27], [8.697, 7.794, 14.634], [7.785, 1.989, 21.471], [10.189, 8.94, 14.912], [9.366, 0.466, 18.969], [2.477, 10.46, 17.911], [1.425, 3.738, 21.754], [5.198, 9.13, 19.183], [8.116, 7.238, 23.284], [5.306, 0.24, 23.232], [7.786, 5.489, 21.47], [2.596, 3.21, 15.877], [5.524, 2.025, 19.058], [7.788, 8.988, 21.471], [5.306, 3.74, 23.234], [4.009, 5.488, 22.86], [8.957, 4.322, 15.474], [1.418, 3.608, 19.621], [4.01, 1.987, 22.86], [7.819, 10.545, 17.799], [6.167, 7.23, 19.479], [0.01, 8.993, 21.271], [5.259, 5.493, 21.276], [3.526, 8.577, 18.257], [0.057, 3.74, 23.226], [2.864, 3.739, 23.282], [10.247, 9.944, 12.646], [1.614, 1.836, 17.792], [0.151, 2.035, 19.16], [6.545, 1.595, 17.396], [6.674, 0.237, 21.76], [6.587, 0.203, 19.639], [5.56, 6.115, 17.171], [4.139, 0.469, 18.928], [2.865, 0.238, 23.282], [2.112, 7.127, 17.745], [0.01, 1.993, 21.269], [2.538, 8.989, 21.467], [1.285, 10.626, 19.637], [9.261, 5.488, 22.856], [6.673, 3.739, 21.759], [5.258, 1.994, 21.276], [2.35, 3.859, 17.851], [8.712, 1.549, 13.636], [2.864, 7.238, 23.281], [10.418, 9.035, 19.196], [2.537, 5.489, 21.469], [5.519, 0.572, 13.215], [7.552, 9.243, 13.604], [1.072, 9.007, 17.506], [9.51, 4.918, 17.046], [6.741, 5.723, 9.613], [2.058, 4.963, 12.998], [9.797, 0.335, 14.404], [6.264, 9.165, 17.49], [3.692, 4.041, 14.075], [1.38, 6.722, 14.28], [7.72, 2.515, 15.499], [7.162, 2.02, 12.19], [8.617, 8.605, 18.439], [6.965, 7.517, 15.617], [5.288, 10.642, 15.873], [3.105, 0.52, 16.077]]}, "run_times": ["melt and quench of 2 cells with the learned potential PET-MAD, 64 runs (160 atoms): 1,994 to 6,026 s each on 4 vCPUs (AMD EPYC, Intel Xeon).", "r²SCAN relaxation, 127 runs (160 atoms): 106 to 1,113 s each on 16 vCPUs (AMD EPYC, Intel Xeon).", "HSE06 single point, 4 runs (160 atoms): 590 to 739 s each on 16 vCPUs (AMD EPYC, Intel Xeon)."]}